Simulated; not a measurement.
{"formula": "Y3Ni4", "space_group": "Immm", "property": "relaxed structure and formation energy", "method": {"name": "r²SCAN", "program": "dft", "known_error": "On alloys and other crystals with few anions or none in our tests, it missed measured formation enthalpies by 0.05 eV per atom and volumes by 1.5% on average. Its competing phases and elements may have used any of our builds. Put on one zero, their energies agreed within 0.13 meV per atom in nine of ten, but about one magnetic run in fifty ended in another state."}, "notes": ["A learned potential took the relaxation's first steps, and DFT finished it. No distortion of lower symmetry was looked for, except any that an order of spins or orbitals brings, so the crystal may be unstable against one.", "The hull is built from a list of measured and predicted phases of these elements, in the same method. Most of those were relaxed by a learned potential and then loosely by DFT, which in a few left the potential's cell as it was.", "In our tests the cohesive energies of 22 transition metals missed by 0.4 eV per atom on average, and a compound carries its elements' errors in proportion.", "The states at the Fermi level are averaged over about 0.1 eV.", "A label such as Y1 counts that element's sites, in the structure's order.", "The formation energy is relative to hcp Y (ferromagnetic in r²SCAN, unlike the real metal; the moments lower that metal by about 40 meV per Y atom) and ferromagnetic fcc Ni."], "structure": {"cell": {"a": 3.89, "b": 3.935, "c": 17.2}, "sites": [["Y", "2a", 0, 0, 0], ["Y", "4j", 0.5, 0, 0.3167], ["Ni", "4i", 0, 0, 0.434], ["Ni", "4j", 0.5, 0, 0.1401]], "relaxed_in": "r²SCAN", "before_relaxation": {"source": "a guess, made by putting other elements into another crystal's structure, and relaxing or resizing it with learned potentials", "space_group": "Immm", "cell": {"a": 3.865, "b": 3.966, "c": 17.233}, "sites": [["Y", "2a", 0, 0, 0], ["Y", "4j", 0.5, 0, 0.3168], ["Ni", "4i", 0, 0, 0.4339], ["Ni", "4j", 0.5, 0, 0.1402]]}}, "values": {"formation_energy_eV_per_atom": -0.365, "energy_above_hull_meV_per_atom": 8, "cohesive_energy_eV_per_atom": 4.79, "band_gap_eV": 0.0, "states_at_fermi_level_per_eV_per_atom": 0.74, "unenhanced_sommerfeld_coefficient_mJ_per_K2_per_mol_of_atoms": 1.74, "density_g_per_cm3": 6.33, "volume_Å3_per_atom": 18.81, "magnetic_order": "none", "dimensions_of_bonding": 3, "is_polar": false, "nearest_neighbours_Å": {"Ni–Ni": 2.27, "Y–Ni": 2.8}, "neighbours": {"Y1": "12 Ni (8 at 2.99 and 4 at 3.10 Å)", "Y2": "7 Ni (2 at 2.80, 4 at 2.86 and 1 at 3.04 Å) and 4 Y at 3.59 Å", "Ni1": "3 Ni (1 at 2.27 and 2 at 2.34 Å) and 6 Y (2 at 2.80 and 4 at 2.99 Å)", "Ni2": "2 Ni at 2.34 Å (114° apart) and 7 Y (4 at 2.86, 1 at 3.04 and 2 at 3.10 Å)"}, "lowest_mixture_of_other_formulas": [{"formula": "YNi", "space_group": "Pnma", "share_of_atoms": 0.605, "formation_energy_eV_per_atom": -0.374, "structure_is_from": "the Materials Project"}, {"formula": "Y15Ni32", "space_group": "F-43m", "share_of_atoms": 0.395, "formation_energy_eV_per_atom": -0.371, "structure_is_from": "the Materials Project"}], "energy_above_that_mixture_meV_per_atom": 8}, "notes_on_the_results": {"notes": ["Learned potentials relaxed some other structures of this formula and put them higher, and DFT didn't calculate them, so one may still be lower. The nearest are in space groups Cmcm and R-3, and are estimated to lie about 20 and 80 meV per atom higher.", "The relaxed crystal is itself among the listed phases, one built by analogy with a form of Y₃Co₄.", "No lower state came from starting with parallel or opposed spins."]}, "run_times": {"relaxation_and_ground_state": ["The learned potential PET-OMat, first guess at the structure, which DFT may not use (7 atoms): 7 s on 4 vCPUs (AMD EPYC).", "r²SCAN single point, 10 runs (7 atoms): from 9 s (243 k-points, light settings) to 32 s (243 k-points, spin-polarised, light settings) on 4 vCPUs (AMD EPYC), summing to 3.3 min.", "r²SCAN single point, 4 runs (14 atoms, spin-polarised, light settings): from 16 s to 26 s (both of those: 162 k-points) on 16 vCPUs (AMD EPYC), summing to 76 s.", "r²SCAN relaxation (7 atoms, 320 k-points, 6 steps): 9 s on 16 vCPUs (AMD EPYC).", "r²SCAN single point with band energies (7 atoms, 392 k-points, bands at 282 k-points): 10 s on 16 vCPUs (AMD EPYC).", "Together these used 39 vCPU-minutes."]}}